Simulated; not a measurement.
{"material": "amorphous Hf₇₅Nb₂₅ oxide", "nominal_atomic_percent": {"Hf": 24.0, "Nb": 8.0, "O": 68.0}, "how_its_cells_were_made": "The learned potential PET-MAD-S 1.6 cooled 6 melts of about 100 atoms (starting temperature 4300 to 4500 K) at 94 to 99 K/ps, with its pressure corrected to DFT's, to 45% of their starting temperature, and then to 300 K in a few ps. VASP, in r²SCAN+rVV10 without spin, then relaxed each glass's atoms and volume at 0 K. Springs kept the hot anions from pairing. So fast a quench leaves more disorder than a real glass has, and the composition may really crystallise or unmix.", "cell": "Number 4 of 6. One cell's values scatter about the glass's.", "atoms_in_the_cell": {"Hf": 24, "Nb": 8, "O": 68}, "structure": {"method": "A learned potential's quench, last relaxed in r²SCAN+rVV10 by our DFT code.", "cubic_cell_side_angstrom": 10.44, "positions_angstrom": {"Hf": [[2.53, 6.52, 4.2], [9.87, 4.63, 4.53], [9.28, 3.76, 9.69], [5.31, 4.82, 4.75], [3.59, 4.39, 10.12], [3.02, 9.59, 7.67], [1.55, 4.21, 7.45], [2.63, 1.13, 10.09], [0.44, 9.22, 4.06], [0.21, 7.1, 6.86], [4.64, 6.04, 7.71], [0.26, 9.45, 9.64], [9.25, 7.07, 1.09], [7.94, 9.43, 6.9], [2.61, 7.38, 10.0], [5.23, 8.34, 4.95], [0.07, 1.31, 7.05], [2.27, 1.61, 4.63], [5.64, 1.09, 4.52], [6.43, 5.28, 0.01], [5.79, 8.31, 10.02], [8.02, 9.97, 2.05], [7.71, 2.95, 2.73], [0.13, 1.5, 2.13]], "Nb": [[8.03, 7.35, 4.22], [6.64, 1.0, 9.53], [7.86, 5.98, 7.52], [3.34, 9.3, 2.38], [1.09, 4.35, 1.73], [4.71, 2.46, 1.89], [4.46, 2.45, 7.4], [7.77, 2.77, 6.15]], "O": [[6.26, 1.94, 7.8], [1.75, 8.18, 2.72], [3.81, 4.17, 6.73], [0.55, 7.57, 0.05], [9.62, 0.18, 3.31], [4.01, 7.67, 3.41], [8.76, 5.98, 3.11], [9.67, 10.02, 8.01], [6.51, 9.99, 0.54], [8.26, 5.54, 9.45], [8.21, 3.97, 7.64], [3.54, 4.87, 3.86], [3.68, 9.07, 5.97], [2.37, 9.42, 10.01], [4.12, 8.07, 8.54], [2.84, 2.92, 0.96], [8.99, 6.09, 5.76], [5.42, 2.06, 0.02], [10.09, 5.24, 0.78], [6.98, 7.73, 6.09], [4.13, 8.4, 0.88], [6.15, 1.28, 2.43], [6.28, 5.31, 6.61], [0.89, 5.53, 3.22], [7.66, 3.91, 0.84], [6.26, 10.1, 5.77], [4.56, 6.33, 10.17], [7.8, 4.09, 4.65], [8.88, 7.64, 7.83], [8.56, 1.43, 1.59], [4.97, 4.28, 1.11], [0.05, 5.48, 8.08], [0.76, 0.55, 0.47], [9.66, 3.44, 2.85], [9.72, 2.97, 5.73], [7.57, 1.65, 4.39], [5.28, 4.33, 8.89], [1.15, 5.34, 5.77], [2.28, 5.55, 0.8], [6.3, 6.46, 4.08], [0.19, 2.91, 8.38], [7.11, 7.14, 0.74], [1.67, 2.59, 6.25], [8.45, 1.06, 6.67], [1.45, 8.17, 8.09], [1.43, 2.79, 3.2], [3.87, 1.26, 6.07], [9.04, 9.13, 0.45], [2.95, 2.9, 8.79], [4.52, 9.99, 3.68], [6.7, 9.63, 8.56], [8.22, 1.88, 9.53], [2.72, 5.65, 8.58], [0.3, 2.98, 0.59], [4.17, 6.57, 5.77], [6.39, 6.82, 8.6], [4.15, 0.62, 8.67], [3.95, 2.08, 3.62], [1.53, 0.52, 8.32], [5.84, 3.63, 3.15], [1.29, 7.8, 5.28], [1.79, 0.19, 3.13], [3.68, 0.58, 1.33], [5.74, 2.89, 5.7], [0.97, 0.21, 5.54], [6.99, 8.86, 3.51], [9.32, 8.25, 2.78], [9.26, 8.66, 5.36]]}}, "density": {"method": "The volume that VASP's r²SCAN+rVV10 gave after the learned potential's quench.", "known_error": "It was 4% from the measured density (root mean square) in 45 oxide glasses and dense films.", "g_per_cm3": 8.92}, "thermal_conductivity": {"method": "Calculated by the harmonic theory of Allen and Feldman, in r²SCAN+rVV10 without spin, by our plane-wave PAW DFT code. That relaxed the cell's atoms again at its volume, to 0.003 eV/Å, and found its force constants by perturbation theory, at 500 eV and Γ. They were interpolated to 4×4×4 wavevectors, with the long-ranged forces of the Born charges. A mode's diffusivity sums its couplings to the others by the heat flux, and we gave that sum's delta function a Gaussian's standard deviation of 1.2 meV, which is four spacings of the lower half of the modes. The modes have Bose–Einstein statistics, and the structure is frozen at every temperature. Anharmonicity, the long free paths of sound waves, any electrons' heat and a film's interfaces are left out.", "known_error": "It usually reads low, and it failed its check on films. For about 55 bulk oxide glasses at room temperature, it gave a median 0.8 of the measured value, and 0.65 to 1.1 for eight in ten. About a quarter of those were measured as diffusivities, which we multiplied by our own heat capacities. For 19 oxide and nitride films the median was 0.8 too, but that range was 0.5 to 1.6, and it predicted the changes between one laboratory's films no better than assuming none. In–Zn and In–Ga–Zn oxides read 0.45 to 0.75, and no oxide of Hf or Zr could be checked. Other temperatures are nearly unchecked, and the cold values can be much lower still, as Si₃N₄'s was at 100 K.", "at_300_k_w_per_m_k": 0.929, "along_x_y_and_z_at_300_k_w_per_m_k": [0.945, 0.972, 0.868], "by_temperature_w_per_m_k": {"100 K": 0.415, "150 K": 0.597, "200 K": 0.742, "250 K": 0.85, "300 K": 0.929, "400 K": 1.03, "500 K": 1.08, "600 K": 1.12}}, "dielectric_response": {"method": "Perturbation theory in r²SCAN+rVV10 by our DFT code, on a shifted 2×2×2 mesh, with the ions' part from the harmonic modes at Γ. One soft mode can dominate that part in a cell.", "known_error": "These weren't themselves checked against measurements. In 356 oxide cells both constants were a median 2% above those of a method in VASP, whose static constant erred by about 25% against measured oxides. That one was 1.6 to 1.8 times too high for five of nine films with much La or Zr, and only 0.4 to 0.6 of the four highest measured constants, those of Nb₂O₅, SrTa₂O₆, LaLuO₃ and a bismuth borate.", "electronic_dielectric_constant": 5.03, "static_dielectric_constant": 22.5, "mean_born_charges_e": {"Hf": 5.16, "Nb": 6.11, "O": -2.54}}, "run_times": ["r²SCAN+rVV10 relaxation, perturbation theory with a field and Allen–Feldman sums in our DFT code (100 atoms): 615 s on 16 vCPUs (AMD EPYC)."]}